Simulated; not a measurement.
{"formula": "WO2(SeO3)", "space_group": "Cc", "property": "Seebeck coefficient against doping and temperature", "of": {"carriers": "holes"}, "method": {"name": "Boltzmann equation at a constant relaxation time, on HSE06's bands with spin–orbit coupling, as our own script fitted them to its levels and r²SCAN's", "program": "The DFT code and BoltzTraP2 26.3.1", "known_error": "In our only tests with gaps over 1 eV in r²SCAN, on three oxides and TiCoSb, whose gaps reach 2.2 eV, it fell short of all 14 measured coefficients, typically by a third."}, "notes": ["BoltzTraP2 interpolated the bands from 427 k-points that symmetry leaves distinct, and misses further points near the edges by about 1 meV.", "Each mass is that of one parabolic band with as many holes and the same conductivity or Seebeck coefficient.", "The values without an axis are for grains of all orientations side by side. In so low a symmetry the axes are the conductivity's principal ones, which are found anew at each doping and temperature.", "While one sign of carrier conducts, the coefficient depends on how the relaxation time changes with energy, and not on its length. The second set of values has scattering in proportion to the density of states, which in doped crystals missed measurements by more, nearly always falling short, and sometimes had the wrong sign.", "The highest power factor is sought among the dopings of 10¹⁷ to 10²¹ per cm³ that give the coefficient the carriers' own sign, and leave the Fermi level within 0.5 eV of the gap.", "Doping only moves the Fermi level in the static crystal's bands, which is crude at 10²¹ per cm³. Phonon drag and polarons are left out, and whether the crystal can be so doped or so heated isn't calculated.", "The remaining notes are on the crystal's structure and ground state.", "The gap in r²SCAN is typically 20 to 30% too narrow, by our tests."], "values": {"net_doping_per_cm3": [1e+18, 1e+19, 1e+20, 1e+21], "seebeck_coefficient_microvolt_per_K": {"300 K": [631, 433, 239, 72], "600 K": [707, 509, 312, 126], "900 K": [749, 551, 353, 160]}, "seebeck_coefficient_with_scattering_by_density_of_states_microvolt_per_K": {"300 K": [583, 386, 196, 31], "600 K": [662, 464, 267, 83], "900 K": [706, 508, 310, 118]}, "seebeck_coefficient_by_axis_microvolt_per_K": {"best conducting": {"300 K": [634, 436, 242, 74], "600 K": [710, 512, 314, 128], "900 K": [751, 553, 355, 161]}, "second": {"300 K": [627, 429, 234, 59], "600 K": [694, 496, 298, 108], "900 K": [733, 534, 336, 142]}, "third": {"300 K": [642, 445, 262, 159], "600 K": [787, 589, 393, 202], "900 K": [827, 629, 430, 231]}}, "conductivity_over_relaxation_time_1e18_per_ohm_m_s": {"300 K": [0.02, 0.2, 1.9, 15], "600 K": [0.015, 0.15, 1.5, 12], "900 K": [0.011, 0.11, 1.1, 9.7]}, "conductivity_over_relaxation_time_by_axis_1e18_per_ohm_m_s": {"best conducting": {"300 K": [0.029, 0.29, 2.9, 23], "600 K": [0.023, 0.23, 2.3, 19], "900 K": [0.018, 0.18, 1.8, 15]}, "second": {"300 K": [0.027, 0.27, 2.7, 19], "600 K": [0.02, 0.2, 1.9, 15], "900 K": [0.014, 0.14, 1.4, 11]}, "third": {"300 K": [0.002, 0.02, 0.19, 2.2], "600 K": [0.0023, 0.023, 0.24, 2.7], "900 K": [0.0026, 0.026, 0.26, 2.7]}}, "fermi_level_below_the_valence_band_top_eV": {"300 K": [-0.13, -0.07, 0.0, 0.1], "600 K": [-0.32, -0.2, -0.07, 0.08], "900 K": [-0.53, -0.35, -0.17, 0.04]}, "conductivity_mass_in_electron_masses": {"300 K": [1.4, 1.4, 1.5, 1.9], "600 K": [1.9, 1.9, 1.9, 2.3], "900 K": [2.5, 2.5, 2.5, 2.9]}, "seebeck_mass_in_electron_masses": {"300 K": [2.9, 2.9, 2.9, 2.5], "600 K": [2.6, 2.6, 2.6, 2.4], "900 K": [2.4, 2.4, 2.4, 2.2]}, "highest_power_factor_over_relaxation_time_1e10_W_per_m_K2_s": {"300 K": 12, "600 K": 21, "900 K": 26}, "doping_at_that_power_factor_per_cm3": {"300 K": 2e+20, "600 K": 5e+20, "900 K": 7e+20}, "seebeck_coefficient_at_that_power_factor_microvolt_per_K": {"300 K": 168, "600 K": 178, "900 K": 185}, "gap_of_these_bands_eV": 3.65}, "structure": {"cell": {"a": 8.623, "b": 6.612, "c": 7.29, "beta": 110}, "sites": [["W", "4a", 0, 0.0064, 0], ["Se", "4a", 0.0294, 0.4428, 0.2886], ["O", "4a", 0.0097, 0.2861, 0.087], ["O", "4a", 0.2076, 0.0254, 0.577], ["O", "4a", 0.229, 0.4341, 0.4119], ["O", "4a", 0.4479, 0.2241, 0.9196], ["O", "4a", 0.4664, 0.4268, 0.2411]], "relaxed_in": "r²SCAN", "starting_structure": "a calculated one from the Alexandria database"}, "ground_state": {"method": "r²SCAN", "program": "dft", "energy_above_hull_meV_per_atom": 45, "magnetic_order": "none"}, "notes_on_the_results": {"notes": ["The bands are r²SCAN's, corrected by a fit to HSE06's own levels at 39 k-points. Near the edges the fit misses a point that is left out of it by about 2 meV, on average.", "The bands have a gap of 3.65 eV, against a gap of 2.75 eV in r²SCAN with spin–orbit coupling.", "Within 0.3 eV of their top, the valence bands have maxima at the zone-boundary point k = (0.5, 0.5, 0) (2 valleys) and at the zone-boundary point k = (0, 0, 0.5) (one valley, 0.27 eV lower). Here k is in the reciprocal axes of the conventional cell. Valleys with a barrier of under 15 meV between them count as one."]}, "run_times": {"this_property": ["r²SCAN+SOC single point with band energies, 7 runs (14 atoms, 48 k-points): from 22 s to 84 s (both of those: bands at 96 k-points) on 16 vCPUs, summing to 5.8 min.", "Gaussian-process model of a hybrid's correction to the bands, 3 runs: 2 to 3 s each on 4 vCPUs (AMD EPYC), summing to 7 s.", "HSE06+SOC single point with band energies, 2 runs (14 atoms, 18 k-points, light settings): 66 s (bands at 13 k-points) and 5.3 min (bands at 18 k-points) on 16 vCPUs.", "BoltzTraP2, band interpolation and Boltzmann transport (14 atoms, 20 bands, 427 irreducible k-points): 5 s on 4 vCPUs (AMD EPYC).", "BoltzTraP2, band interpolation and search for valleys (14 atoms, 20 bands, 427 irreducible k-points): 3 s on 4 vCPUs (AMD EPYC).", "Together these used 3.3 vCPU-hours."]}}